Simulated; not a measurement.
{"formula": "C6H6AgClN4O4", "space_group": "P-1", "property": "Seebeck coefficient against doping and temperature", "of": {"carriers": "electrons"}, "method": {"name": "Boltzmann equation at a constant relaxation time, on HSE06's bands with spin–orbit coupling, as our own script fitted them to its levels and r²SCAN's", "program": "The DFT code and BoltzTraP2 26.3.1", "known_error": "In our only tests with gaps over 1 eV in r²SCAN, on three oxides and TiCoSb, whose gaps reach 2.2 eV, it fell short of all 14 measured coefficients, typically by a third. Our checks add no k-points between the lines that a note describes, so a value can occasionally be off by several times what they show, above all where many bands cross near an edge, as in a supercell."}, "notes": ["Each mass is that of one parabolic band with as many electrons and the same conductivity or Seebeck coefficient.", "While one sign of carrier conducts, the coefficient depends on how the relaxation time changes with energy, and not on its length. The second set of values has scattering in proportion to the density of states, which in doped crystals missed measurements by more, nearly always falling short, and sometimes had the wrong sign.", "The highest power factor is sought among the dopings of 10¹⁷ to 10²¹ per cm³ that give the coefficient the carriers' own sign, and leave the Fermi level within 0.5 eV of the gap.", "Doping only moves the Fermi level in the static crystal's bands, which is crude at 10²¹ per cm³. Phonon drag and polarons are left out, and whether the crystal can be so doped or so heated isn't calculated.", "The remaining notes are on the crystal's structure and ground state.", "r²SCAN+rVV10 puts Cu's and Ag's filled d levels too high, so such a compound's gap is typically 0.6 to 1.1 eV too narrow, and can close."], "caution": "Some of these results are doubtful; see the notes after them.", "values": {"net_doping_per_cm3": [1e+18, 1e+19, 1e+20, 1e+21], "seebeck_coefficient_microvolt_per_K": {"300 K": [-675, -476, -280, -92], "600 K": [-731, -533, -334, -135], "900 K": [-756, -557, -359, -157]}, "seebeck_coefficient_with_scattering_by_density_of_states_microvolt_per_K": {"300 K": [-645, -448, -257, -99], "600 K": [-719, -521, -323, -124], "900 K": [-743, -544, -345, -141]}, "seebeck_coefficient_by_axis_microvolt_per_K": {"best conducting": {"300 K": [-681, -483, -286, -96], "600 K": [-736, -537, -339, -138], "900 K": [-758, -560, -361, -158]}, "second": {"300 K": [-633, -435, -238, -37], "600 K": [-686, -488, -289, -92], "900 K": [-720, -522, -324, -127]}, "third": {"300 K": [-626, -428, -229, null], "600 K": [-684, -486, null, null], "900 K": [null, null, null, null]}}, "conductivity_over_relaxation_time_1e18_per_ohm_m_s": {"300 K": [0.012, 0.12, 1.2, 11], "600 K": [0.01, 0.1, 1.0, 9.3], "900 K": [0.0087, 0.087, 0.86, 7.8]}, "conductivity_over_relaxation_time_by_axis_1e18_per_ohm_m_s": {"best conducting": {"300 K": [0.031, 0.31, 3.1, 29], "600 K": [0.028, 0.28, 2.8, 26], "900 K": [0.024, 0.24, 2.4, 22]}, "second": {"300 K": [0.0035, 0.035, 0.33, 2.0], "600 K": [0.0021, 0.021, 0.21, 1.4], "900 K": [0.0015, 0.015, 0.14, 1.1]}, "third": {"300 K": [0.00098, 0.0097, 0.091, null], "600 K": [0.00057, 0.0056, null, null], "900 K": [null, null, null, null]}}, "fermi_level_above_the_conduction_band_bottom_eV": {"300 K": [-0.14, -0.08, -0.02, 0.08], "600 K": [-0.33, -0.21, -0.09, 0.06], "900 K": [-0.54, -0.36, -0.18, 0.03]}, "conductivity_mass_in_electron_masses": {"300 K": [2.4, 2.4, 2.4, 2.7], "600 K": [2.7, 2.7, 2.8, 3.0], "900 K": [3.2, 3.2, 3.3, 3.6]}, "seebeck_mass_in_electron_masses": {"300 K": [4.1, 4.1, 4.0, 3.2], "600 K": [3.2, 3.2, 3.1, 2.6], "900 K": [2.5, 2.5, 2.5, 2.2]}, "highest_power_factor_over_relaxation_time_1e10_W_per_m_K2_s": {"300 K": 12, "600 K": 19, "900 K": 20}, "doping_at_that_power_factor_per_cm3": {"300 K": 4e+20, "600 K": 6e+20, "900 K": 7e+20}, "seebeck_coefficient_at_that_power_factor_microvolt_per_K": {"300 K": -169, "600 K": -182, "900 K": -191}, "gap_of_these_bands_eV": 4.73}, "structure": {"cell": {"a": 6.6, "b": 7.621, "c": 9.976, "alpha": 82.27, "beta": 74.84, "gamma": 78.73}, "sites": [["Ag", "2i", 0.2459, 0.045, 0.252], ["C", "2i", 0.2373, 0.1036, 0.5588], ["C", "2i", 0.2399, 0.9888, 0.948], ["C", "2i", 0.26, 0.8299, 0.6662], ["C", "2i", 0.2491, 1.0081, 0.688], ["C", "2i", 0.2602, 0.0774, 0.8133], ["C", "2i", 0.2971, 0.2468, 0.8269], ["O", "2i", 0.0801, 0.4186, 0.3008], ["O", "2i", 0.1873, 0.7018, 0.2226], ["O", "2i", 0.344, 0.5069, 0.3875], ["O", "2i", 0.424, 0.4347, 0.1541], ["N", "2i", 0.2426, 0.9917, 0.4657], ["N", "2i", 0.2564, 0.8262, 0.5329], ["N", "2i", 0.261, 0.0963, 0.0365], ["N", "2i", 0.2952, 0.2527, 0.9611], ["H", "2i", 0.2107, 0.8542, 0.9852], ["H", "2i", 0.2257, 0.2461, 0.529], ["H", "2i", 0.2659, 0.7166, 0.4818], ["H", "2i", 0.2755, 0.7084, 0.7343], ["H", "2i", 0.3338, 0.3492, 1.0066], ["H", "2i", 0.3244, 0.3601, 0.7513], ["Cl", "2i", 0.2565, 0.5162, 0.2663]], "relaxed_in": "r²SCAN+rVV10", "starting_structure": "a measured one from the Crystallography Open Database"}, "ground_state": {"method": "r²SCAN+rVV10", "program": "dft", "energy_above_hull_meV_per_atom": 611, "magnetic_order": "none"}, "notes_on_the_results": {"notes": ["The bands are r²SCAN's, corrected by a fit to HSE06's own levels at 49 k-points. Near the edges the fit misses a point that is left out of it by about 8 meV, on average.", "The bands have a gap of 4.73 eV, against a gap of 3.80 eV in r²SCAN with spin–orbit coupling.", "Within 0.3 eV of their bottom, the conduction bands have minima at the zone-boundary point k = (0, 0, 0.5) (one valley) and at the zone-boundary point k = (0.5, 0.5, 0.5) (one valley, 0.16 eV higher). Here k is in the reciprocal axes of the conventional cell. Valleys with a barrier of under 15 meV between them count as one. Where two bands cross, the interpolation can make the crossing look like a valley.", "The sums count the calculated bands' states within 1.2 eV of the band edges, with BoltzTraP2's limit on the Fermi function's argument (fd._FD_XMAX) set to 60. For the second set, our script finds the mean squared velocity at each energy in bins of 0.005 meV, on up to eight randomly shifted k-meshes.", "BoltzTraP2 interpolated the bands from 724 k-points that symmetry leaves distinct, and misses further points near the edges by about 1 meV. The crystal's lattice planes lie up to 9.6 Å apart, so each k-point near a band edge was put on a line of 12 across the zone, at right angles to those planes. As a check, the sums were repeated with lines of half as many, and with a Fourier series that is smoother from one line to the next, each time with other random shifts. That changes the given tables of Seebeck coefficients and conductivities by 2% or less, with a coefficient's size taken as at least 86 μV/K and at most 500. The values along an axis are null wherever it conducts under 2% as well as the best, since the fit's errors of a few meV can exceed the bands' own dispersion along it.", "The values without an axis are for grains of all orientations side by side. In so low a symmetry the axes are the conductivity's principal ones, which are found anew at each doping and temperature. It can conduct under 5% as well along the third as it does at best, so the coefficient there is of little use.", "The remaining notes are on the crystal's structure and ground state.", "Its volume ends 7% smaller than in the measured structure from which it began. The calculation leaves out thermal and zero-point expansion."]}, "run_times": {"this_property": ["r²SCAN single point, 2 runs (44 atoms): 9 s (18 k-points) and 18 s (90 k-points) on 16 vCPUs (AMD EPYC).", "r²SCAN single point with band energies, 3 runs (44 atoms, 18 k-points): from 9 s (bands at 15 k-points) to 24 s (bands at 114 k-points) on 16 vCPUs (AMD EPYC), summing to 50 s.", "r²SCAN+SOC single point with band energies, 7 runs (44 atoms, 18 k-points): from 19 s (bands at 23 k-points) to 2.9 min (bands at 75 k-points) on 16 vCPUs, summing to 8.4 min.", "Gaussian-process model of a hybrid's correction to the bands, 4 runs: 1 to 2 s each on 4 vCPUs (AMD EPYC), summing to 5 s.", "HSE06+SOC single point with band energies, 7 runs (44 atoms, 12 k-points, bands at 6 k-points, light settings): 97 s to 3.1 min each on 32 vCPUs (Intel Xeon), summing to 16 min.", "r²SCAN+SOC single point with band energies, 6 runs (44 atoms, 18 k-points): from 72 s to 3.3 min (both of those: bands at 71 k-points) on 16 vCPUs (Intel Xeon), summing to 16 min.", "BoltzTraP2, band interpolation and Boltzmann transport, 3 runs (44 atoms, 11 bands): from 8 s (364 irreducible k-points) to 10 s (724 irreducible k-points) on 4 vCPUs (AMD EPYC), summing to 27 s.", "BoltzTraP2, band interpolation and search for valleys (44 atoms, 11 bands, 305 irreducible k-points): 2 s on 4 vCPUs (AMD EPYC).", "Together these used 15 vCPU-hours."]}}